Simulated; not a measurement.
{"material": "A free film of polar orthorhombic (Pca2₁) HfO2 with (111) faces, 2 layers of cations thick, with its lattice free, bare", "series": ["A free film of polar orthorhombic (Pca2₁) HfO2 with (111) faces, 2 layers of cations thick, bare. What changes is the strain.", "A free film of polar orthorhombic (Pca2₁) HfO2 with (111) faces, with its lattice free, bare. What changes is the thickness.", "A free film of HfO2 with faces that come from the fluorite cube's {111}, 2 layers of cations thick, with its lattice free, bare. What changes is the phase and its face.", "A free film of a compound in the phase polar orthorhombic (Pca2₁) with (111) faces, 2 layers of cations thick, with its lattice free, bare. What changes is the compound."], "method": "Plane-wave PAW DFT in VASP 6.6.1, with static nuclei and a 600 eV cutoff, on a neutral periodic film of Hf8O16 with 14 Å of vacuum and a dipole correction. It was cut from the crystal's r²SCAN+rVV10 structure (indexed on a cell of 5.225, 5.015 and 5.038 Å at 90.0°, 90.0° and 90.0°), with a face of 7.108 × 7.242 Å at 60.8°. Energies are on a 1×2 k-mesh that is shifted off Γ. Levels are on a 2×2 one with Γ, which can miss a band's edge, and so are HSE06's energies, as differences from r²SCAN+rVV10's. One-shot HSE06 is HSE06's energy and levels on r²SCAN+rVV10's orbitals, without self-consistency. There is no vibrational energy, substrate or electrode. It began as the film that was found at that lattice with the help of the learned potential PET-MAD, whose search is in its own record, and r²SCAN+rVV10 then relaxed its atoms and its face's cell, with steps from PET-MAD. Areas are those before that, and its bonds are compared with the crystal's with that strain undone. Every atom was free, with no symmetry. The other functionals' values are single points on that structure and on its crystal's. By our own marks, a film keeps its phase if at most a twentieth of its middle layers' bonds break, as few are new, and as vectors they lie within 0.35 Å of the crystal's on average. A bond that moves by over 1.2 Å counts as broken.", "known_errors": ["r²SCAN+rVV10's bare surface energies, as means over Wulff shapes, against 17 measured on oxides, nearly all by calorimetry on powders: 28% off on average (our mark is 25%), and 7 are too large in size; the changes between them are 79% off (mark 50%), and 37 of 49 go the right way. This missed our marks. The measurements disagree too: monoclinic ZrO2 has 3.45 J/m² by its heat of solution (Radha et al., 2009), and 1.93 by that of adsorbing water (Drazin and Castro, 2015).", "r²SCAN+rVV10's shifts of the outer atoms, against 18 from diffraction on TiO2, Al2O3, MgO and ZnO: 64% off on average (our mark is 40%), and 12 are too large in size; 16 of 18 have the right sign. This missed our marks.", "The crystals' ionisation energies in HSE06, one-shot or self-consistent, against 9 from photoemission on oxides and GaN: 7% off on average (our mark is 10%), and 3 are too large in size; the changes between them are 71% off (mark 50%), and 24 of 27 go the right way. This missed our marks.", "A search with twice the effort, from another seed, found a lower form, by over 0.02 J/m², in 0 of 40 bare films that keep their phase. The largest gain was 0.00 J/m², or 0% of their mean surface energy.", "The records give the forms so found, but a film with no such start may have missed as much.", "In PBEsol, Quantum ESPRESSO's energies for each area differ from VASP's by 1.1% on average, in 82 of our bare films.", "On average over the 348 of our bare HfO2 films that had both, one-shot HSE06 differs from self-consistent HSE06 by 0.3% in the energy for each area, +0.05 eV (+0.6%) in the ionisation energy and +0.13 eV (+2.5%) in the gap.", "Another code, our DFT code, with its own PAW files, puts the polar, antipolar and tetragonal crystals' r²SCAN+rVV10 energies over the monoclinic's within 2.1 meV per cation of VASP's, and within 3.5%."], "doubts": ["Some of these results are doubtful; see the notes after them."], "thickness_at_the_crystal's_density_nm": 0.59, "r²SCAN+rVV10_phase": "Of the 31 bonds that its middle has as cut, it has broken 1, and it has made 3 new. As vectors they lie 0.59 Å from the crystal's. The coordination there is 6.6. So it has left its phase, as it was cut.", "energies": {"about": "The film's energy over that of its crystal, for the area of its two faces, so it's their mean.", "excess_energy_J_per_m2": {"r²SCAN+rVV10": 1.167, "r²SCAN": 0.975, "PBEsol": 0.887, "LDA": 1.033, "one-shot HSE06": 0.852, "HSE06": 0.85, "spread_as_percent_of_the_main_value": 27}, "the_compound's_usual_phase": "monoclinic (P2₁/c)", "the_film's_energy_over_that_phase's_crystal_meV_per_cation": {"r²SCAN+rVV10": 862.9, "r²SCAN": 745.2, "PBEsol": 681.5, "LDA": 772.7, "one-shot HSE06": 669.1, "HSE06": 668.4}, "its_own_crystal's_part_of_that_meV_per_cation": {"r²SCAN+rVV10": 44.8, "r²SCAN": 61.7, "PBEsol": 60.0, "LDA": 48.6, "one-shot HSE06": 71.9, "HSE06": 72.4}}, "r²SCAN+rVV10_stress": {"principal_strains_percent": [-6.34, -8.86], "energy_gained_by_freeing_the_lattice_meV_per_cation": 305.7}, "r²SCAN+rVV10_polarisation": {"the_crystal's_bound_charge_by_formal_charges": "0.91 e on each face of the cell (33 μC/cm²), positive on the bottom"}, "levels_eV": {"the_top's_vacuum_over_the_bottom's": {"r²SCAN+rVV10": 0.0, "r²SCAN": 0.0, "PBEsol": 0.0, "LDA": 0.0, "HSE06": 0.0}, "about_the_edges": "Against the vacuum beside each face. The film's own edges are its last filled and first empty levels, wherever in the film they lie.", "the_film's_own_edges": {"r²SCAN+rVV10": {"top": {"ionisation_energy": 7.54, "electron_affinity": 2.6}, "bottom": {"ionisation_energy": 7.54, "electron_affinity": 2.6}, "gap": 4.94}, "one-shot HSE06": {"top": {"ionisation_energy": 8.28, "electron_affinity": 2.13}, "bottom": {"ionisation_energy": 8.28, "electron_affinity": 2.13}, "gap": 6.16}, "HSE06": {"top": {"ionisation_energy": 8.25, "electron_affinity": 2.19}, "bottom": {"ionisation_energy": 8.25, "electron_affinity": 2.19}, "gap": 6.06}}}, "r²SCAN+rVV10_structure": {"about": "Coordinations are Hoppe's effective ones, with their weighted bond lengths. An anion's charge is Bader's, with its hydrogens'. A face's anions are those down to 1.2 Å under its outer layer of cations.", "space_group_within_0.05_A": "C2/m", "its_cut_leaves_two_like_faces": false, "the_crystal": {"coordination": 6.8, "bond_A": 2.131, "bader_charge_e": 2.67, "anions": ["4 O on 3 cations at 2.10 Å, -1.32 e", "4 O on 4 cations at 2.17 Å, -1.34 e"]}, "layers_of_cations_from_the_top": {"coordination": [6.6, 6.6], "bond_A": [2.125, 2.124], "bader_charge_e": [2.64, 2.64]}, "spacings_between_them_A": [3.269], "their_changes_from_the_crystal's_percent": [11.2], "each_face's_anions_and_any_foreign_ones_inside": {"top": ["5 O on 3 cations at 2.11 Å, -1.31 e", "3 O on 4 cations at 2.16 Å, -1.34 e"], "bottom": ["5 O on 3 cations at 2.11 Å, -1.31 e", "3 O on 4 cations at 2.16 Å, -1.34 e"]}, "cell_A": [[6.656, 0.017, 0.0], [3.327, 5.769, 0.0], [0.0, 0.0, 19.2]], "fractional_positions": {"O": "0.7586 0.3975 0.6358; 0.2858 0.3850 0.6340; 0.7464 0.9247 0.6339; 0.2740 0.9129 0.6232; 0.0874 0.7262 0.5537; 0.6363 0.7134 0.5383; 0.0747 0.2751 0.5382; 0.6076 0.2465 0.5332; 0.4319 0.0700 0.4668; 0.9647 0.0414 0.4618; 0.4031 0.6031 0.4617; 0.9520 0.5903 0.4463; 0.7654 0.4036 0.3768; 0.2931 0.3919 0.3661; 0.7536 0.9315 0.3660; 0.2808 0.9190 0.3642", "Hf": "0.9317 0.5705 0.6047; 0.4361 0.0749 0.5797; 0.4308 0.5757 0.5780; 0.9369 0.0695 0.5780; 0.1025 0.2470 0.4220; 0.6087 0.7408 0.4219; 0.6033 0.2416 0.4203; 0.1077 0.7460 0.3953"}}, "notes_on_the_results": {"doubts": ["This film has left the phase that it was cut from, so its values are those of what it became, and its energy for each area isn't that phase's surface energy. "]}, "run_times": ["a crystal's r²SCAN+rVV10 relaxation in VASP, with steps from PET-MAD, 6 runs (12 atoms): 264 to 519 s each on 8 vCPUs (AMD EPYC).", "a search of the faces with the learned potential PET-MAD, 2 runs (24 atoms): 103 to 222 s each on 16 vCPUs (Intel Xeon).", "a film's r²SCAN+rVV10 relaxation in VASP, with steps from PET-MAD, 3 runs (24 atoms): 348 to 2,152 s each on 8 vCPUs (Intel Xeon).", "relaxations with the learned potential PET-MAD (24 atoms): 26 s on 8 vCPUs (Intel Xeon).", "a film's single points in VASP, in r²SCAN+rVV10, r²SCAN, PBEsol and the LDA, with Bader's charges by critic2 (24 atoms): 292 s on 8 vCPUs (AMD EPYC).", "a film's one-shot HSE06 single point in VASP, after one in r²SCAN+rVV10 (24 atoms): 244 s on 16 vCPUs (AMD EPYC).", "a film's HSE06 single point in VASP, after one in r²SCAN+rVV10 (24 atoms): 834 s on 16 vCPUs (AMD EPYC).", "a crystal's single points in VASP, in r²SCAN+rVV10, r²SCAN, PBEsol and the LDA, with Bader's charges by critic2, 2 runs (12 atoms): 207 to 257 s each on 8 vCPUs (AMD EPYC).", "a crystal's one-shot HSE06 single point in VASP, after one in r²SCAN+rVV10, 3 runs (12 atoms): 124 to 188 s each on 8 vCPUs (AMD EPYC).", "a crystal's HSE06 single point in VASP, after one in r²SCAN+rVV10, 3 runs (12 atoms): 583 to 1,121 s each on 32 vCPUs (AMD EPYC).", "a crystal's r²SCAN+rVV10 relaxation in VASP, with steps from PET-MAD, 3 runs (12 to 24 atoms): 415 to 482 s each on 16 vCPUs (AMD EPYC).", "a crystal's single points in VASP, in r²SCAN+rVV10, r²SCAN, PBEsol and the LDA, with Bader's charges by critic2 (12 atoms): 176 s on 16 vCPUs (AMD EPYC)."]}